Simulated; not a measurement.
{"material": "amorphous HfO₂ on monolayer WSe₂", "family": "amorphous insulators on monolayer channels", "design": {"channel": "WSe2", "host": "Hf", "guest": "Hf", "share": 0.4, "nitrogen": 0}, "what": "one periodic stack of amorphous HfO₂ and monolayer WSe₂, with two interfaces", "formula": "Hf39W12H8O82Se24", "method": "A stack is periodic, with one perfect trigonal prismatic sheet of 12 formula units between the two faces of a film of the insulator. The film was melted and quenched alone by the learned potential PET-MAD, with every mass set to 25 u, and four hydrogens on each face, which extra anions balance (two H₂O in an oxide). Restraints kept it within 21 Å, the anions apart, and each hydrogen on an anion near its face. That potential, with D3's dispersion, laid the sheet on the film and set the stack's height. Then r²SCAN+rVV10 relaxed its atoms for up to about eight steps at Γ, and r²SCAN at one other k-point lined up the sheet and the film's middle by the potentials at their atoms. The insulator's edges are medians over 6 cells of the glass alone, which PET-MAD quenched and r²SCAN relaxed. They are from PBE0 with 1/ε∞ of exact exchange, in one snapshot of PET-MAD's zero-point and 300 K vibrations. The sheet is cut from the 2H crystal, as r²SCAN+rVV10 relaxes that. Its edges are the free sheet's in HSE06, each moved as spin–orbit coupling moves r²SCAN's. The code is our DFT code, but for the crystal, the spin–orbit shifts and the glass's ε∞, which are VASP's.", "check_against_measurements": {"summary": "This method failed its check, against 20 barriers for holes by photoemission on MoS₂ and WS₂ of one or more layers. A change of insulator was 1.31 eV off (root mean square), where 0.5 was allowed and predicting no change gives 1.28. The values were 1.0 eV off, and the worst, one each of TiO₂ and ZnO, 2.5 eV. Three changes of channel on silica were 0.95 eV off, against 0.57. Six conduction edges by internal photoemission were from 0.4 eV too low to 1.4 eV too high. These figures are from before hydrogen was tethered to the anions in the melt. The channel's gap, which the barrier for electrons subtracts, is unchecked, as are the density, the permittivity and the bonds.", "properties": {}}, "caveats": ["The barriers rest on the dipoles of the film's faces, which the potential and the assumed amount of hydrogen set, and the standard errors leave that out. The potential feels no long-range field, and nothing keeps a film unpolarised. So a stack's barriers are for the film's middle, between faces whose own can differ by 2 eV. An insulator that is grown on a sheet may meet it quite differently, and its screening of the sheet's gap isn't included.", "A stack has a gap if r²SCAN gives it over 0.3 eV at its one k-point. The others are averaged in, and the mean is unsound if they are the majority.", "By our own rule, a cell is partly crystallised if its cations' strongest Bragg peak is over half a perfect crystal's. Glassy ones have 0.15 to 0.4 of it, and some lie between.", "The hybrid's gaps of these glasses can miss those of real films by about 2 eV either way. Silica's is 9.9 eV against a measured 8.9 (Afanas'ev and Stesmans, 2000).", "The quick quench leaves defects in some films, such as molecules of water, or silicon with under four anions."], "this_stack": {"electron_barrier_ev": 1.638, "hole_barrier_ev": 2.832, "r2scan_gap_at_one_k_point_ev": 2.276}, "mean_of_all_stacks": {"electron_barrier_ev": 1.555, "hole_barrier_ev": 2.914, "percent_with_a_gap": 100.0}, "partly_crystallised": false, "strongest_bragg_peak_of_the_cations": 0.472, "closest_pair_across_without_hydrogen": {"atoms": "Se–O", "angstrom": 2.97}, "hydrogens_on_no_anion": 0, "quench_ps": 13.8, "structure_from_learned_potential": {"lattice_angstrom": [[11.424, 0.0, 0.0], [-5.712, 9.894, 0.0], [0.0, 0.0, 26.875]], "sites_fractional": [["W", 0.1746, 0.6769, 0.071], ["Se", 0.8406, 0.343, 0.009], ["Se", 0.842, 0.3434, 0.132], ["W", 0.341, 0.0099, 0.0712], ["Se", 0.0082, 0.6769, 0.009], ["Se", 0.0078, 0.6761, 0.1329], ["W", 0.175, 0.1768, 0.0707], ["Se", 0.8413, 0.8438, 0.0094], ["Se", 0.8413, 0.8431, 0.1331], ["W", 0.342, 0.5106, 0.0703], ["Se", 0.0076, 0.1755, 0.009], ["Se", 0.009, 0.1775, 0.1328], ["W", 0.5067, 0.8426, 0.0716], ["Se", 0.1746, 0.5104, 0.0088], ["Se", 0.1747, 0.5092, 0.132], ["W", 0.5088, 0.3437, 0.0706], ["Se", 0.1745, 0.0095, 0.0091], ["Se", 0.1743, 0.0105, 0.1328], ["W", 0.6744, 0.6767, 0.071], ["Se", 0.3417, 0.3432, 0.0087], ["Se", 0.3426, 0.3446, 0.1318], ["W", 0.8421, 0.0102, 0.0715], ["Se", 0.5088, 0.6782, 0.009], ["Se", 0.5073, 0.676, 0.1329], ["W", 0.6737, 0.1775, 0.0712], ["Se", 0.3417, 0.8435, 0.0093], ["Se", 0.34, 0.8428, 0.1333], ["W", 0.8413, 0.5102, 0.0707], ["Se", 0.5076, 0.1763, 0.009], ["Se", 0.5071, 0.1772, 0.1331], ["W", 0.008, 0.8431, 0.0711], ["Se", 0.675, 0.5106, 0.0088], ["Se", 0.6749, 0.5098, 0.1328], ["W", 0.008, 0.3428, 0.0704], ["Se", 0.6744, 0.0103, 0.011], ["Se", 0.6743, 0.0104, 0.1332], ["O", 0.3619, 0.8404, 0.2913], ["O", 0.6205, 0.5409, 0.7131], ["O", 0.734, 0.1417, 0.6924], ["Hf", 0.9615, 0.4049, 0.5517], ["Hf", 0.8827, 0.1915, 0.7588], ["Hf", 0.8622, 0.8659, 0.5729], ["Hf", 0.2181, 0.1924, 0.3034], ["O", 0.9641, 0.9046, 0.3924], ["O", 0.0154, 0.5763, 0.4209], ["Hf", 0.2867, 0.0409, 0.7245], ["O", 0.913, 0.5757, 0.5212], ["O", 0.1853, 0.6303, 0.2438], ["O", 0.6656, 0.9566, 0.4515], ["Hf", 0.1762, 0.6542, 0.3162], ["O", 0.328, 0.3315, 0.4904], ["Hf", 0.0022, 0.9591, 0.6941], ["O", 0.0632, 0.9246, 0.5682], ["O", 0.901, 0.5299, 0.6998], ["O", 0.2003, 0.2219, 0.386], ["O", 0.4271, 0.6035, 0.4427], ["Hf", 0.0554, 0.503, 0.6703], ["O", 0.6526, 0.4513, 0.4873], ["Hf", 0.7877, 0.5935, 0.674], ["Hf", 0.5041, 0.652, 0.5976], ["O", 0.9185, 0.1195, 0.8196], ["O", 0.1029, 0.5788, 0.599], ["O", 0.7423, 0.3381, 0.5585], ["Hf", 0.2702, 0.0456, 0.5838], ["O", 0.4634, 0.1591, 0.6111], ["O", 0.8072, 0.9733, 0.5281], ["Hf", 0.3845, 0.7648, 0.7015], ["O", 0.8769, 0.7968, 0.5017], ["O", 0.5192, 0.05, 0.5033], ["Hf", 0.528, 0.2852, 0.3713], ["O", 0.9049, 0.0603, 0.7157], ["O", 0.4202, 0.9592, 0.7189], ["Hf", 0.6832, 0.6184, 0.3605], ["O", 0.1911, 0.6722, 0.7046], ["O", 0.8432, 0.6824, 0.6019], ["Hf", 0.6869, 0.2428, 0.6269], ["Hf", 0.8567, 0.944, 0.457], ["Hf", 0.3679, 0.9797, 0.3396], ["O", 0.0384, 0.3722, 0.7377], ["O", 0.6627, 0.9374, 0.3475], ["Hf", 0.0313, 0.2772, 0.3601], ["Hf", 0.4953, 0.4969, 0.4815], ["Hf", 0.7437, 0.9566, 0.833], ["O", 0.277, 0.221, 0.6045], ["O", 0.0026, 0.1106, 0.3132], ["O", 0.1791, 0.9769, 0.6595], ["O", 0.3849, 0.7224, 0.6294], ["O", 0.8389, 0.4041, 0.2452], ["Hf", 0.0108, 0.7526, 0.3903], ["O", 0.6166, 0.8541, 0.6981], ["Hf", 0.2776, 0.6904, 0.5545], ["Hf", 0.817, 0.4473, 0.4535], ["O", 0.1269, 0.8452, 0.4549], ["Hf", 0.6886, 0.1008, 0.3906], ["O", 0.8902, 0.3515, 0.6289], ["O", 0.4374, 0.1347, 0.7852], ["O", 0.7044, 0.7783, 0.4089], ["O", 0.4929, 0.7902, 0.5439], ["O", 0.208, 0.3726, 0.3161], ["Hf", 0.8585, 0.4312, 0.3161], ["Hf", 0.5212, 0.7796, 0.3977], ["O", 0.5125, 0.6291, 0.3469], ["O", 0.9328, 0.0064, 0.6284], ["O", 0.2937, 0.074, 0.508], ["O", 0.5881, 0.2561, 0.6925], ["Hf", 0.7299, 0.5117, 0.5564], ["O", 0.1123, 0.9798, 0.754], ["O", 0.4713, 0.9432, 0.4007], ["O", 0.6779, 0.2799, 0.4162], ["Hf", 0.2262, 0.1597, 0.4537], ["O", 0.3204, 0.7658, 0.4722], ["O", 0.2382, 0.8477, 0.5537], ["O", 0.4107, 0.3307, 0.3272], ["Hf", 0.6217, 0.7066, 0.739], ["O", 0.6628, 0.9226, 0.8977], ["O", 0.165, 0.4089, 0.6572], ["O", 0.6599, 0.4329, 0.6262], ["O", 0.1597, 0.4063, 0.4133], ["O", 0.336, 0.2255, 0.7095], ["Hf", 0.8489, 0.9415, 0.3432], ["Hf", 0.3439, 0.4545, 0.3714], ["O", 0.044, 0.0753, 0.4758], ["O", 0.3316, 0.5351, 0.5561], ["O", 0.7956, 0.7624, 0.3137], ["O", 0.0491, 0.2966, 0.5609], ["O", 0.1337, 0.5482, 0.51], ["O", 0.8913, 0.3416, 0.4812], ["O", 0.2187, 0.2096, 0.2308], ["O", 0.7091, 0.7886, 0.802], ["Hf", 0.6274, 0.9745, 0.5284], ["Hf", 0.3553, 0.9593, 0.464], ["Hf", 0.7565, 0.9958, 0.6547], ["O", 0.8798, 0.0936, 0.4006], ["Hf", 0.4554, 0.3155, 0.6531], ["Hf", 0.1886, 0.584, 0.4388], ["O", 0.8401, 0.7815, 0.7014], ["O", 0.6883, 0.8167, 0.6115], ["O", 0.5575, 0.1432, 0.3366], ["Hf", 0.0442, 0.7803, 0.5202], ["O", 0.3065, 0.6455, 0.3702], ["O", 0.4355, 0.4766, 0.6338], ["O", 0.9843, 0.6396, 0.3236], ["O", 0.2029, 0.8113, 0.3659], ["O", 0.8351, 0.2519, 0.3472], ["O", 0.4313, 0.6552, 0.7456], ["O", 0.365, 0.106, 0.4099], ["O", 0.0468, 0.4556, 0.3288], ["O", 0.6797, 0.0669, 0.5991], ["O", 0.6908, 0.445, 0.3349], ["O", 0.5976, 0.5896, 0.5462], ["O", 0.6737, 0.0405, 0.7864], ["Hf", 0.5927, 0.1338, 0.7445], ["O", 0.5138, 0.444, 0.4086], ["O", 0.8189, 0.6127, 0.4097], ["Hf", 0.219, 0.3622, 0.5963], ["O", 0.2597, 0.045, 0.3077], ["O", 0.7761, 0.2982, 0.7737], ["H", 0.3877, 0.8369, 0.2575], ["H", 0.1223, 0.5454, 0.2287], ["H", 0.2022, 0.2768, 0.2162], ["H", 0.775, 0.4098, 0.2236], ["H", 0.1172, 0.3689, 0.7252], ["H", 0.8124, 0.3839, 0.7559], ["H", 0.4444, 0.2183, 0.796], ["H", 0.656, 0.9495, 0.931]]}, "structure_after_r2scan": {"lattice_angstrom": [[11.424, 0.0, 0.0], [-5.712, 9.894, 0.0], [0.0, 0.0, 26.875]], "sites_fractional": [["W", 0.2034, 0.6159, 0.0842], ["Se", 0.8703, 0.2811, 0.022], ["Se", 0.8711, 0.2819, 0.1466], ["W", 0.3709, 0.9485, 0.0846], ["Se", 0.037, 0.6152, 0.0218], ["Se", 0.0364, 0.6152, 0.1461], ["W", 0.2041, 0.1155, 0.0845], ["Se", 0.8701, 0.7815, 0.022], ["Se", 0.8707, 0.7818, 0.1468], ["W", 0.371, 0.4478, 0.0844], ["Se", 0.0373, 0.1147, 0.0221], ["Se", 0.0368, 0.1145, 0.1465], ["W", 0.536, 0.7805, 0.0849], ["Se", 0.2039, 0.4484, 0.0223], ["Se", 0.2038, 0.4494, 0.1455], ["W", 0.5369, 0.2809, 0.084], ["Se", 0.2042, 0.9486, 0.0224], ["Se", 0.2034, 0.9481, 0.1466], ["W", 0.7039, 0.6158, 0.0844], ["Se", 0.3705, 0.2814, 0.022], ["Se", 0.3719, 0.2814, 0.1463], ["W", 0.8712, 0.948, 0.0844], ["Se", 0.537, 0.6151, 0.0224], ["Se", 0.5368, 0.6142, 0.147], ["W", 0.7038, 0.1158, 0.0846], ["Se", 0.3707, 0.782, 0.0223], ["Se", 0.3695, 0.7813, 0.1469], ["W", 0.871, 0.4482, 0.084], ["Se", 0.5372, 0.1144, 0.0221], ["Se", 0.5372, 0.1153, 0.1468], ["W", 0.0364, 0.7814, 0.0842], ["Se", 0.7039, 0.4488, 0.0222], ["Se", 0.7038, 0.4483, 0.146], ["W", 0.0366, 0.2809, 0.0842], ["Se", 0.703, 0.9477, 0.0233], ["Se", 0.704, 0.9483, 0.1466], ["O", 0.3387, 0.8475, 0.2862], ["O", 0.609, 0.5518, 0.7118], ["O", 0.7187, 0.1459, 0.6872], ["Hf", 0.9538, 0.4243, 0.5469], ["Hf", 0.8689, 0.1982, 0.7523], ["Hf", 0.8536, 0.8706, 0.5653], ["Hf", 0.2013, 0.218, 0.3023], ["O", 0.9586, 0.9309, 0.385], ["O", 0.0169, 0.6643, 0.4396], ["Hf", 0.274, 0.0457, 0.7182], ["O", 0.9041, 0.5942, 0.5234], ["O", 0.1569, 0.5913, 0.2516], ["O", 0.6512, 0.9606, 0.4458], ["Hf", 0.1678, 0.6661, 0.3182], ["O", 0.3244, 0.34, 0.4802], ["Hf", 0.9902, 0.967, 0.6885], ["O", 0.0536, 0.9341, 0.5578], ["O", 0.8908, 0.5418, 0.6959], ["O", 0.1833, 0.2346, 0.3831], ["O", 0.4408, 0.632, 0.4401], ["Hf", 0.0451, 0.513, 0.6663], ["O", 0.6483, 0.4661, 0.4836], ["Hf", 0.7727, 0.6015, 0.6717], ["Hf", 0.494, 0.6617, 0.5923], ["O", 0.9096, 0.1284, 0.8121], ["O", 0.0948, 0.5885, 0.5957], ["O", 0.7356, 0.3481, 0.5532], ["Hf", 0.2599, 0.0555, 0.5771], ["O", 0.4522, 0.1668, 0.6063], ["O", 0.7946, 0.9776, 0.5218], ["Hf", 0.3761, 0.7754, 0.6966], ["O", 0.8711, 0.8057, 0.4918], ["O", 0.5208, 0.0671, 0.4955], ["Hf", 0.5167, 0.3116, 0.3618], ["O", 0.8963, 0.0724, 0.7078], ["O", 0.4102, 0.9676, 0.7137], ["Hf", 0.671, 0.6404, 0.3481], ["O", 0.1829, 0.6829, 0.7001], ["O", 0.8208, 0.6913, 0.6009], ["Hf", 0.6772, 0.2517, 0.6222], ["Hf", 0.8471, 0.9578, 0.4506], ["Hf", 0.3611, 0.0029, 0.3323], ["O", 0.0249, 0.3813, 0.7328], ["O", 0.6556, 0.9625, 0.3402], ["Hf", 0.0241, 0.2982, 0.3686], ["Hf", 0.4892, 0.5084, 0.4762], ["Hf", 0.7353, 0.9747, 0.8311], ["O", 0.2654, 0.2318, 0.5988], ["O", 0.993, 0.1354, 0.312], ["O", 0.1657, 0.984, 0.6534], ["O", 0.377, 0.7352, 0.6244], ["O", 0.8554, 0.4242, 0.2588], ["Hf", 0.0101, 0.7878, 0.3838], ["O", 0.6084, 0.8622, 0.6922], ["Hf", 0.2683, 0.7051, 0.5505], ["Hf", 0.815, 0.4891, 0.4489], ["O", 0.1372, 0.9197, 0.4465], ["Hf", 0.6821, 0.1202, 0.3811], ["O", 0.88, 0.3637, 0.6251], ["O", 0.422, 0.14, 0.7798], ["O", 0.7052, 0.8024, 0.3974], ["O", 0.4785, 0.8002, 0.5376], ["O", 0.1829, 0.4026, 0.3215], ["Hf", 0.8388, 0.4546, 0.3289], ["Hf", 0.5149, 0.7996, 0.3944], ["O", 0.4993, 0.6505, 0.3415], ["O", 0.9219, 0.0086, 0.6217], ["O", 0.3025, 0.0998, 0.5049], ["O", 0.5745, 0.2626, 0.6876], ["Hf", 0.7193, 0.5218, 0.5544], ["O", 0.1005, 0.9852, 0.7479], ["O", 0.4657, 0.9638, 0.3938], ["O", 0.6995, 0.3423, 0.3976], ["Hf", 0.2104, 0.1583, 0.4482], ["O", 0.295, 0.7826, 0.4658], ["O", 0.2264, 0.8593, 0.5492], ["O", 0.3922, 0.3609, 0.3252], ["Hf", 0.6128, 0.7198, 0.7363], ["O", 0.6786, 0.9684, 0.8983], ["O", 0.1553, 0.4189, 0.6525], ["O", 0.6495, 0.4388, 0.6232], ["O", 0.1673, 0.4267, 0.4201], ["O", 0.3219, 0.2302, 0.7035], ["Hf", 0.8379, 0.9624, 0.3363], ["Hf", 0.3359, 0.4798, 0.3721], ["O", 0.0306, 0.0955, 0.4712], ["O", 0.3216, 0.5454, 0.552], ["O", 0.788, 0.7888, 0.3035], ["O", 0.0361, 0.3109, 0.5556], ["O", 0.1279, 0.5632, 0.5073], ["O", 0.902, 0.387, 0.4694], ["O", 0.2142, 0.282, 0.2339], ["O", 0.695, 0.805, 0.7997], ["Hf", 0.6176, 0.9821, 0.5228], ["Hf", 0.3559, 0.9826, 0.456], ["Hf", 0.7468, 0.0033, 0.6477], ["O", 0.8654, 0.1095, 0.3984], ["Hf", 0.4415, 0.3212, 0.6476], ["Hf", 0.1565, 0.594, 0.4344], ["O", 0.8271, 0.7913, 0.6987], ["O", 0.6769, 0.8306, 0.6035], ["O", 0.5522, 0.164, 0.331], ["Hf", 0.0464, 0.7981, 0.5059], ["O", 0.2984, 0.6645, 0.3726], ["O", 0.429, 0.4874, 0.6286], ["O", 0.9867, 0.6639, 0.3205], ["O", 0.2006, 0.8384, 0.3627], ["O", 0.8384, 0.2715, 0.342], ["O", 0.4222, 0.6674, 0.7415], ["O", 0.3684, 0.1328, 0.4023], ["O", 0.0291, 0.5014, 0.3671], ["O", 0.6712, 0.0778, 0.593], ["O", 0.6663, 0.4678, 0.3192], ["O", 0.5907, 0.6029, 0.5413], ["O", 0.6636, 0.0526, 0.7823], ["Hf", 0.5804, 0.1441, 0.7401], ["O", 0.5177, 0.4702, 0.403], ["O", 0.8146, 0.6217, 0.3922], ["Hf", 0.2063, 0.3727, 0.5909], ["O", 0.2615, 0.081, 0.3019], ["O", 0.7654, 0.3083, 0.7672], ["H", 0.3702, 0.8407, 0.2537], ["H", 0.072, 0.5122, 0.2416], ["H", 0.2156, 0.3667, 0.2295], ["H", 0.8307, 0.4618, 0.2311], ["H", 0.1079, 0.3821, 0.7236], ["H", 0.8039, 0.3952, 0.7501], ["H", 0.4237, 0.2186, 0.7936], ["H", 0.6692, 0.9644, 0.9338]]}, "definitions": "The barrier for holes is the channel's valence edge less the insulator's, and that for electrons is the insulator's conduction edge less the channel's. By our own rule, the glass's valence edge passes over one filled level for every 20 anions, which in oxides usually puts it 0.2 to 0.7 eV under the highest, and with nitrogen can put it further. Its conduction edge passes over up to as many empty levels that are spread over fewer than ten atoms.", "run_times": ["r²SCAN and HSE06 on the channel in our DFT code, 2 runs (3 to 12 atoms): 24 to 45 s each on 16 vCPUs (AMD EPYC, Intel Xeon).", "melt, quench and vibrations of the glass with PET-MAD, 6 runs (99 atoms): 858 to 1,550 s each on 4 vCPUs (AMD EPYC, Intel Xeon).", "r²SCAN relaxation of the glass in our DFT code, 6 runs (99 atoms): 121 to 575 s each on 16 vCPUs (AMD EPYC, Intel Xeon).", "levels of the glass in our DFT code, once with HSE06 and twice with dielectric-dependent PBE0, 6 runs (99 atoms): 457 to 883 s each on 16 vCPUs (AMD EPYC, Intel Xeon).", "melt and quench of the film with PET-MAD, 16 runs (129 atoms): 1,407 to 2,046 s each on 4 vCPUs (AMD EPYC, Intel Xeon).", "relaxation of the sheet on the film with PET-MAD and D3, 16 runs (165 atoms): 352 to 694 s each on 4 vCPUs (AMD EPYC, Intel Xeon).", "r²SCAN+rVV10 relaxation of the stack in our DFT code, 16 runs (165 atoms): 98 to 439 s each on 16 vCPUs (AMD EPYC, Intel Xeon)."]}